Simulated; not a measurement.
{"formula": "Y5ScN6", "space_group": "C2/m", "property": "vacancy", "of": {"defect": "N vacancy", "site": ["N", "8j", 0.2443, 0.3375, 0.7455], "charge": 0}, "method": {"name": "r²SCAN supercell, relaxed in a fixed cell", "program": "dft", "known_error": "In 25 pure metals the vacancy's energy was 0.3 eV from the measured one on average and up to 1.1 eV off, and five vacancies other than O's in compounds with a gap were 0.2 to 1.1 eV too low; no alloy or metallic compound was checked, and of magnetic compounds only two oxides, whose O vacancies were 0.3 and 0.9 eV too high."}, "notes": ["It is in a supercell of 72 atoms that repeats every 10.3 Å.", "In the compound the chemical potential of N is at most its element's, and wherever it is lower, the vacancy costs less by as much.", "This functional tends to spread electrons that may really be localised, with a distortion and a deep level, and no starting structure was made to localise a single one.", "Only the neutral defect was calculated, though in a crystal with a gap a charged one may cost less.", "An element's sites are numbered in the order in which the structure lists them."], "caution": "Some of these results are doubtful; see the notes after them.", "structure": {"cell": {"a": 5.923, "b": 10.26, "c": 5.92, "beta": 109.47}, "sites": [["Y", "2a", 0, 0, 0], ["Y", "4g", 0, 0.335, 0], ["Y", "4h", 0, 0.1669, 0.5], ["Sc", "2d", 0, 0.5, 0.5], ["N", "4i", 0.2568, 0, 0.7452], ["N", "8j", 0.2443, 0.3375, 0.7455]], "relaxed_in": "r²SCAN", "starting_structure": "a calculated one from the Alexandria database"}, "values": {"formation_energy_with_its_atom_put_in_its_element_eV": 2.83, "the_same_with_no_atom_moved_eV": 3.89, "element_as": "N₂ molecules", "change_of_net_moment_muB": null}, "ground_state": {"method": "r²SCAN", "program": "dft", "energy_above_hull_meV_per_atom": 35, "magnetic_order": "none"}, "notes_on_the_results": {"notes": ["Of the sites that DFT relaxed, the cheapest is N2.", "Relaxing moves the nearest atoms: 1 Sc by 0.15 Å outwards; 5 Y by 0.08 Å outwards on average.", "It has no moment in this cell, where both spins share an odd number of electrons equally, though a lone vacancy would have at least one unpaired. The crystal's gap in r²SCAN is 0.54 eV, and the vacancy leaves 3.0 electrons in the conduction band or near it. Electrons or holes crowd the band of so small a cell, and an estimate of that, 0.77 eV, has been taken off the energy. Even so, the vacancy's energy can lie 0.5 eV from a lone one's.", "A learned potential (PET-OMat) gave DFT its first guesses, and found no other low minimum by pushing the atoms around this vacancy. Also relaxed: N1, 0.10 eV higher (its largest move is Sc's 0.15 Å and its highest filled level lies about 0.8 eV above the valence band).", "The remaining notes are on the crystal's structure and ground state.", "At its size, the gap in r²SCAN is typically 20 to 40% too narrow, by our tests, and can be under half the real one."]}, "run_times": {"this_property": ["The learned potential PET-OMat, relaxations of a supercell with a vacancy (71 atoms, 2 defect positions): 38 s on 16 vCPUs (AMD EPYC).", "r²SCAN relaxation in a fixed cell, 2 runs (12 k-points): 68 s (71 atoms, 6 steps) and 73 s (72 atoms, 4 steps) on 16 vCPUs.", "r²SCAN relaxation in a fixed cell (71 atoms, 12 k-points, 5 steps): 4 s on one H100 GPU.", "r²SCAN single point (71 atoms, 12 k-points, spin-polarised): 5 s on one H100 GPU.", "r²SCAN single point, 4 runs (71 atoms): from 39 s (12 k-points) to 93 s (12 k-points, spin-polarised) on 16 vCPUs (AMD EPYC), summing to 4.2 min.", "r²SCAN single point, 5 runs: from 10 s (12 atoms, 72 k-points) to 3.8 min (71 atoms, 48 k-points) on 4 vCPUs, summing to 8.0 min.", "Together these used 2.5 vCPU-hours and 9 s of an H100.", "Its runs, timed or not, include those on the perfect crystal, but not any shared ones behind its element's energy."]}}